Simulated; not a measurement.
{"formula": "BiCoSe2", "space_group": "R-3m", "property": "electric field gradients and quadrupole couplings", "method": {"name": "r²SCAN", "program": "dft", "known_error": "In our tests on 74 crystals, 83 quadrupole couplings of various elements lay typically 10% from the measured ones, and within 25% four times in five, though small ones can be far off."}, "notes": ["The gradients are for atoms at rest. Vzz is the tensor's principal value of largest size. A coupling is the size of eQVzz/h, for the isotope's tabulated quadrupole moment Q (Stone, IAEA, INDC(NDS)-0833, 2021, and for Bi arXiv:2503.19488). The gradients are calculated with harder PAW data than usual, which can change the gradients at elements other than Bi by about a tenth.", "Spin–orbit coupling is left out, which can move the gradients at and beside Bi. In our tests it moved some heavy elements' by next to nothing, and Bi's in Bi₂Se₃ by over half.", "The remaining notes are on the crystal's structure and ground state.", "r²SCAN puts the magnetic metals Cr, Fe and Co too low in energy beside many of their compounds, so this crystal's energy above the hull may be too high."], "caution": "Some of these results are doubtful; see the notes after them.", "values": {"sites": {"Bi": {"Vzz_1e21_V_per_m2": 48.3, "asymmetry": 0.0, "Vzz_axis": "along c (towards a neighbouring Se)", "isotope": "209Bi", "quadrupole_coupling_size_MHz": 493, "highest_NQR_line_MHz": 82.2}, "Co": {"Vzz_1e21_V_per_m2": 3.64, "asymmetry": 0.0, "isotope": "59Co", "quadrupole_coupling_size_MHz": 36.9, "highest_NQR_line_MHz": 7.91}, "Se": {"Vzz_1e21_V_per_m2": 8.84, "asymmetry": 0.0}}}, "structure": {"cell": {"a": 3.537, "c": 24.978}, "sites": [["Bi", "3a", 0, 0, 0], ["Co", "3b", 0, 0, 0.5], ["Se", "6c", 0, 0, 0.1181]], "relaxed_in": "r²SCAN", "starting_structure": "a calculated one from the Alexandria database"}, "ground_state": {"method": "r²SCAN", "program": "dft", "energy_above_hull_meV_per_atom": 69, "magnetic_order": "none"}, "notes_on_the_results": {"notes": ["By Löwdin's projections, Bi's p orbital along the axis of Vzz holds 0.78 electrons, and the two across it 1.03 each on average. These counts move charge from anions to cations, so they compare only between sites with like neighbours, and to about 0.03 electron. In our tests such counts followed large changes of a gradient, but not always those of about 10%.", "At Co and Se, a coarser mesh of k-points may change the gradient by up to a quarter, or by 0.04 × 10²¹ V/m² where it is small.", "The remaining notes are on the crystal's structure and ground state.", "Spin–orbit coupling takes the ground state's density of states at the Fermi level from 0.16 to 0.26 per eV per atom."]}, "run_times": {"this_property": ["r²SCAN single point with electric field gradients, 2 runs (4 atoms, 800 eV cutoff): 18 s (5,488 k-points) and 34 s (12,500 k-points) on 16 vCPUs (AMD EPYC).", "r²SCAN single point (4 atoms, 2,700 k-points): 33 s on 4 vCPUs (AMD EPYC).", "Together these used 16 vCPU-minutes."]}}